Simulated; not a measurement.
{"material": "amorphous SiO₂/largely crystalline HfO₂ with an oxide layer of 75% Dy and 25% Zr", "family": "dipole layers between amorphous silica and largely crystalline hafnia", "design": {"dopant": "Dy", "codopant": "Zr", "share": 25}, "added_cations_1e14_per_cm2": {"Dy": 5.44, "Zr": 1.81}, "method": "Learned potentials made this structure. NEP89 quenched the two films, and PET-MAD relaxed them, and then, with every mass set to 25 u, melted the middle of the stack at 5000 K, held it at 3200 K for 4.5 ps, cooled it to 1400 K in 9 ps and then to 100 K, and relaxed it. r²SCAN in our DFT code at 500 eV (PAW, Γ point, dipole correction) then relaxed it for up to 12 steps, towards 0.12 eV/Å. Atoms tagged 0 stayed where the potentials put them, and those tagged 2 moved as one body. The undoped stacks' and crystalline oxides' values were calculated beforehand in our DFT code, with the same PAW files. A threshold shift is the vacuum step of a blank, which is the same stack with a layer of HfO₂, less this stack's. The learned potential is poor for open 4f shells, so it melted Y in place of Dy, and only the DFT relaxation tells the two apart. There Dy is trivalent, with its 4f electrons held in the core, so their levels are left out of the gap.", "check_against_measurements": "This method missed its check: for six elements, differences between mean shifts were 0.32 V off, where 0.25 was allowed and predicting no change gives 0.44. That supports a large change's direction, and not its size. The other quantities are unchecked. Measured with Dy alone, in other stacks: about −0.25 V from a 1 nm cap, of which an unknown share reached the interface (Van Elshocht et al., Journal of Vacuum Science and Technology B 27, 209, 2009). No measured shift was compared for Zr.", "limits": "There is no silicon channel, gate metal or fixed charge, and the layer was put at the interface by hand. The potentials have no explicit long-range electrostatics. PET-MAD's energies favour large dipoles more than r²SCAN's do, so it probably exaggerates differences between layers. The slab's free faces can set its gap. The melt's height is fixed by an assumed volume for each oxide, which the added thickness mostly repeats.", "note": "This is one small glass. Its step scatters from glass to glass by 0.6 to 1.2 V, depending on the layer, so only the mean of many is a prediction. A state's shares are as our DFT code divides it among the atoms, and another division would give other shares.", "caution": "Some of these results are doubtful; see the notes after them.", "zero_of_the_shifts": "The blank only adds HfO₂ to HfO₂, which should shift nothing, yet its vacuum step lies 0.26 ± 0.05 V from that of the stack with no layer, for an unknown cause. So the zero of these shifts is unsure by about that much, and those from the blank were mostly more negative than the measured ones.", "threshold_shift_of_all_cells_V": {"mean": -0.361, "standard_error": 0.074, "cells": 127, "mean_from_the_stack_with_no_layer": -0.1}, "r2SCAN": {"vacuum_step_hafnia_less_silica_eV": -1.758, "slab_gap_eV": 2.907, "highest_filled_state_shares": {"Si": 0.07, "O": 0.93, "Hf": 0.0, "Zr": 0.0, "Dy": 0.0}, "lowest_empty_state_shares": {"Si": 0.0, "O": 0.42, "Hf": 0.58, "Zr": 0.0, "Dy": 0.0}, "threshold_shift_V": 0.597, "largest_force_left_eV_per_angstrom": 0.105, "dopants": {"Dy": {"effective_coordination_number": 5.62, "oxygen_bond_angstrom": 2.299, "share_of_its_oxygens_on_Si": 0.44, "share_of_its_oxygens_on_Hf": 0.52}, "Zr": {"effective_coordination_number": 4.71, "oxygen_bond_angstrom": 2.07, "share_of_its_oxygens_on_Si": 0.36, "share_of_its_oxygens_on_Hf": 0.45}}, "Si_O_Si_bridges": 41, "oxygens_on_one_Si": 13, "O_O_bonds": 0}, "structure_from_the_learned_potentials": {"cell_angstrom": [10.5, 10.5, 30.0], "elements": "Si Si O O Si O Si O Si Si O O O O O O Si O O Si O O Si O O O O O Si O O O O Si O O Si Si O O Si O Si Si O O Si Si O O O O O O Si O O O O O O O Si O O Si O Si Si O O Si O O O O O O Hf O Hf O O O Hf O O O O O O O Hf O O Hf O O O Hf O Hf Hf Hf Hf O Hf O Hf Hf O Hf O O O O O Hf O O Hf Hf O O Hf Hf O O O O O O O O O Hf Hf O O O Hf O Hf Hf O O O O O O Zr Dy O O Dy O Dy O O O Dy Zr Dy O Dy", "tags": "010100001110000111011110010011111110011000011100010101100011100111101110222111122111211111221222111121221221211221212112212121111211122211211112111111111111111111111", "positions_angstrom": [[4.026, 0.804, 6.389], [9.169, 4.587, 13.954], [7.85, 9.579, 5.543], [1.192, 5.292, 11.859], [6.425, 9.243, 6.301], [7.815, 1.216, 8.757], [9.622, 6.257, 6.218], [5.628, 2.714, 9.036], [4.283, 5.918, 12.903], [3.711, 3.048, 12.306], [9.212, 6.175, 14.276], [0.784, 2.546, 5.698], [5.471, 4.987, 5.749], [0.204, 5.222, 5.518], [9.85, 6.064, 7.837], [6.694, 5.851, 10.55], [7.153, 2.486, 9.498], [2.017, 10.146, 9.965], [6.724, 6.075, 7.81], [7.066, 5.327, 9.18], [10.156, 4.556, 9.894], [3.769, 3.55, 10.73], [10.478, 4.197, 11.44], [9.876, 7.841, 5.871], [8.093, 5.905, 5.709], [1.467, 10.202, 12.591], [2.8, 4.302, 5.637], [1.184, 4.244, 7.711], [9.106, 7.738, 13.986], [7.374, 2.23, 11.081], [1.621, 6.219, 9.48], [2.681, 2.197, 9.02], [8.114, 6.589, 20.508], [4.012, 3.185, 9.152], [4.56, 4.283, 13.016], [3.598, 0.368, 7.922], [8.024, 10.09, 8.666], [2.126, 6.357, 11.041], [6.286, 6.597, 16.333], [4.524, 2.376, 6.233], [1.084, 0.961, 6.001], [5.212, 10.276, 5.917], [9.383, 9.387, 6.113], [8.953, 9.219, 11.338], [9.171, 4.561, 12.328], [6.431, 3.185, 16.76], [1.238, 4.073, 6.099], [2.177, 0.593, 8.711], [4.113, 4.438, 7.89], [6.64, 0.304, 12.769], [6.049, 7.687, 5.902], [3.712, 6.172, 11.382], [2.629, 0.649, 5.521], [7.941, 9.343, 10.096], [7.866, 1.262, 12.288], [6.734, 9.429, 7.903], [9.28, 9.691, 7.718], [1.032, 0.646, 7.589], [7.778, 3.891, 8.931], [0.296, 2.652, 11.577], [1.996, 7.924, 11.597], [10.432, 10.447, 5.42], [4.257, 4.004, 6.332], [9.086, 0.234, 11.912], [7.798, 4.118, 14.716], [1.335, 9.378, 11.212], [10.388, 8.928, 10.679], [0.467, 5.274, 8.731], [5.179, 0.611, 13.451], [8.616, 8.141, 12.482], [5.549, 1.537, 14.767], [6.55, 6.152, 6.216], [5.513, 9.916, 23.768], [7.979, 8.497, 22.426], [2.963, 10.04, 23.882], [9.849, 0.61, 15.46], [4.492, 9.699, 13.895], [0.765, 10.066, 20.437], [1.932, 2.968, 18.313], [10.486, 10.067, 23.924], [9.815, 1.493, 23.572], [8.688, 8.582, 18.066], [0.133, 8.062, 21.792], [1.389, 6.087, 16.384], [9.582, 4.83, 23.439], [2.394, 2.941, 13.241], [5.912, 1.294, 18.377], [0.246, 4.904, 21.774], [5.346, 5.191, 21.778], [0.186, 1.611, 21.807], [3.074, 6.697, 23.809], [8.003, 4.645, 22.255], [4.637, 1.332, 19.958], [0.578, 3.156, 23.718], [8.448, 6.523, 23.899], [6.734, 10.101, 22.198], [5.947, 8.666, 18.234], [2.796, 4.849, 18.392], [5.308, 6.298, 19.283], [1.797, 6.695, 18.147], [5.543, 1.441, 21.963], [4.444, 8.179, 19.642], [4.218, 8.379, 23.32], [1.908, 3.152, 22.192], [7.311, 10.22, 18.512], [2.731, 8.406, 21.906], [1.619, 10.103, 22.275], [4.156, 0.008, 16.521], [4.27, 1.193, 23.572], [9.991, 1.405, 19.709], [0.754, 8.716, 18.089], [9.64, 8.172, 23.476], [0.388, 6.582, 23.78], [5.442, 3.374, 19.725], [2.808, 4.944, 21.965], [8.467, 2.892, 20.324], [5.796, 1.883, 24.58], [4.042, 4.907, 20.066], [6.163, 10.307, 20.297], [8.665, 3.102, 24.28], [6.944, 6.471, 22.382], [9.318, 4.854, 20.129], [8.054, 1.013, 22.851], [3.502, 1.691, 18.268], [4.337, 5.08, 23.474], [7.156, 3.014, 18.695], [0.224, 3.427, 19.338], [1.646, 9.634, 15.896], [2.892, 6.736, 20.16], [3.494, 3.157, 23.643], [8.782, 10.219, 20.036], [8.153, 4.769, 18.45], [2.894, 3.036, 20.295], [5.566, 6.909, 23.756], [2.748, 1.288, 22.051], [1.701, 6.607, 22.211], [4.542, 2.143, 16.478], [5.381, 8.231, 21.61], [6.026, 4.436, 24.26], [3.579, 10.072, 19.654], [2.567, 10.145, 17.701], [3.054, 6.437, 13.89], [10.044, 8.546, 19.699], [6.855, 2.95, 23.341], [0.095, 8.348, 14.329], [4.413, 1.574, 12.38], [3.266, 8.132, 17.897], [8.263, 8.468, 15.152], [8.555, 2.006, 13.512], [0.093, 6.47, 19.377], [6.023, 5.043, 15.164], [0.419, 1.684, 13.446], [10.477, 3.778, 14.503], [8.54, 1.519, 18.108], [5.84, 8.874, 15.829], [5.616, 6.434, 13.66], [7.225, 6.773, 18.314], [0.96, 1.081, 18.315], [4.343, 4.128, 15.684], [7.17, 10.39, 16.472], [7.906, 1.774, 15.609], [10.077, 9.336, 16.154], [2.147, 4.55, 15.007], [2.384, 2.745, 16.349], [2.334, 8.642, 14.055]]}, "structure_after_r2SCAN": {"cell_angstrom": [10.5, 10.5, 30.0], "elements": "Si Si O O Si O Si O Si Si O O O O O O Si O O Si O O Si O O O O O Si O O O O Si O O Si Si O O Si O Si Si O O Si Si O O O O O O Si O O O O O O O Si O O Si O Si Si O O Si O O O O O O Hf O Hf O O O Hf O O O O O O O Hf O O Hf O O O Hf O Hf Hf Hf Hf O Hf O Hf Hf O Hf O O O O O Hf O O Hf Hf O O Hf Hf O O O O O O O O O Hf Hf O O O Hf O Hf Hf O O O O O O Zr Dy O O Dy O Dy O O O Dy Zr Dy O Dy", "tags": "010100001110000111011110010011111110011000011100010101100011100111101110222111122111211111221222111121221221211221212112212121111211122211211112111111111111111111111", "positions_angstrom": [[4.026, 0.804, 6.389], [9.284, 4.932, 13.938], [7.85, 9.579, 5.543], [1.348, 5.404, 11.845], [6.425, 9.243, 6.301], [7.815, 1.216, 8.757], [9.622, 6.257, 6.218], [5.628, 2.714, 9.036], [4.445, 6.169, 12.663], [3.753, 3.271, 12.219], [9.304, 6.497, 14.373], [0.784, 2.546, 5.698], [5.471, 4.987, 5.749], [0.204, 5.222, 5.518], [9.85, 6.064, 7.837], [6.718, 5.8, 10.547], [7.168, 2.513, 9.46], [2.05, 10.155, 9.958], [6.724, 6.075, 7.81], [7.085, 5.316, 9.161], [10.186, 4.594, 9.922], [3.711, 3.72, 10.641], [10.572, 4.362, 11.472], [9.876, 7.841, 5.871], [8.093, 5.905, 5.709], [1.537, 10.352, 12.569], [2.8, 4.302, 5.637], [1.184, 4.244, 7.711], [9.17, 8.051, 14.026], [7.436, 2.374, 11.045], [1.606, 6.284, 9.43], [2.697, 2.196, 9.025], [8.294, 7.255, 20.288], [4.014, 3.21, 9.125], [4.592, 4.535, 12.85], [3.598, 0.368, 7.922], [8.024, 10.09, 8.666], [2.19, 6.494, 10.95], [6.295, 7.117, 16.165], [4.524, 2.376, 6.233], [1.084, 0.961, 6.001], [5.212, 10.276, 5.917], [9.383, 9.387, 6.113], [8.95, 9.355, 11.343], [9.315, 4.915, 12.324], [6.503, 3.748, 16.604], [1.238, 4.073, 6.099], [2.177, 0.593, 8.711], [4.113, 4.438, 7.89], [6.724, 0.57, 12.846], [6.049, 7.687, 5.902], [3.803, 6.388, 11.165], [2.629, 0.649, 5.521], [7.94, 9.366, 10.102], [7.967, 1.468, 12.273], [6.734, 9.429, 7.903], [9.28, 9.691, 7.718], [1.032, 0.646, 7.589], [7.797, 3.895, 8.846], [0.354, 2.825, 11.674], [1.991, 8.02, 11.586], [10.432, 10.447, 5.42], [4.257, 4.004, 6.332], [9.098, 0.378, 11.86], [7.88, 4.45, 14.601], [1.347, 9.476, 11.23], [10.391, 9.049, 10.717], [0.467, 5.274, 8.731], [5.236, 0.956, 13.405], [8.61, 8.327, 12.529], [5.578, 2.001, 14.635], [6.55, 6.152, 6.216], [5.676, 10.556, 23.557], [8.141, 9.136, 22.214], [3.126, 10.679, 23.67], [9.928, 1.037, 15.457], [4.53, 10.066, 13.902], [0.849, 10.651, 20.281], [2.028, 3.56, 18.124], [10.649, 10.707, 23.713], [9.977, 2.132, 23.36], [8.808, 9.169, 17.907], [0.27, 8.635, 21.578], [1.654, 6.785, 16.061], [9.744, 5.47, 23.228], [2.505, 3.141, 13.245], [6.005, 1.882, 18.198], [0.394, 5.537, 21.556], [5.507, 5.811, 21.568], [0.342, 2.251, 21.598], [3.237, 7.337, 23.598], [8.165, 5.284, 22.044], [4.737, 1.927, 19.774], [0.741, 3.796, 23.507], [8.61, 7.162, 23.688], [6.897, 10.741, 21.987], [6.058, 9.25, 18.09], [2.921, 5.448, 18.177], [5.439, 6.908, 19.104], [1.94, 7.277, 17.899], [5.705, 2.08, 21.752], [4.547, 8.781, 19.462], [4.38, 9.019, 23.109], [2.07, 3.792, 21.981], [7.408, 10.813, 18.338], [2.893, 9.046, 21.694], [1.782, 10.742, 22.064], [4.242, 0.568, 16.423], [4.432, 1.832, 23.361], [10.085, 2.003, 19.531], [0.878, 9.28, 17.948], [9.802, 8.811, 23.265], [0.55, 7.222, 23.569], [5.53, 3.974, 19.527], [2.971, 5.584, 21.754], [8.567, 3.498, 20.149], [5.958, 2.523, 24.369], [4.165, 5.521, 19.852], [6.258, 10.914, 20.108], [8.828, 3.742, 24.069], [7.106, 7.111, 22.171], [9.456, 5.463, 19.912], [8.216, 1.652, 22.639], [3.597, 2.294, 18.112], [4.5, 5.72, 23.263], [7.258, 3.615, 18.517], [0.308, 4.034, 19.118], [1.741, 10.146, 15.735], [3.001, 7.355, 19.951], [3.656, 3.796, 23.432], [8.882, 10.816, 19.861], [8.251, 5.362, 18.262], [2.98, 3.674, 20.092], [5.729, 7.548, 23.545], [2.91, 1.928, 21.84], [1.864, 7.246, 22.0], [4.648, 2.689, 16.328], [5.532, 8.843, 21.405], [6.188, 5.075, 24.049], [3.667, 10.667, 19.48], [2.64, 10.727, 17.528], [3.268, 6.751, 13.682], [10.138, 9.106, 19.544], [7.018, 3.589, 23.13], [0.156, 8.695, 14.288], [4.49, 1.812, 12.249], [3.404, 8.72, 17.693], [8.363, 8.837, 15.183], [8.713, 2.259, 13.433], [0.216, 7.029, 19.111], [6.141, 5.506, 15.032], [0.597, 1.915, 13.541], [10.576, 4.115, 14.506], [8.617, 2.114, 17.933], [5.841, 9.406, 15.756], [5.812, 6.656, 13.368], [7.337, 7.361, 18.085], [1.065, 1.677, 18.178], [4.432, 4.64, 15.507], [7.215, 10.914, 16.317], [8.025, 2.258, 15.496], [10.167, 9.754, 16.084], [2.262, 4.987, 14.776], [2.462, 3.271, 16.188], [2.405, 8.864, 14.049]]}, "notes_on_the_results": {"known_limit": "Where our DFT code holds a lanthanide's 4f shell in the core, it uses pslibrary's PAW files with an added f projector. That projector was set by agreement with VASP, so a repeat in VASP isn't wholly independent. "}, "run_times": ["melt and quench of 2 cells with the learned potential PET-MAD, 64 runs (165 atoms): 3,005 to 5,240 s each on 4 vCPUs (AMD EPYC).", "r²SCAN relaxation in our DFT code, 128 runs (165 atoms): 149 to 958 s each on 16 vCPUs (AMD EPYC, Intel Xeon).", "HSE06 single point in our DFT code, 4 runs (165 atoms): 611 to 1,019 s each on 16 vCPUs (AMD EPYC, Intel Xeon)."]}